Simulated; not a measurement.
{"formula": "Bi2Te3", "space_group": "R-3m", "property": "pair of antisites", "of": {"defect": "Bi and Te on each other's sites", "charge": 0}, "method": {"name": "r²SCAN+rVV10 supercell, relaxed in a fixed cell", "program": "dft", "known_error": "It wasn't checked against measurement; in seven tests a larger cell changed it by up to 0.34 eV, and may change it by more where the two atoms aren't neighbours or leave their sites."}, "notes": ["Two nearby atoms of unlike elements, from among Bi and Te, were exchanged in a supercell of 60 atoms that repeats every 13.2 Å, and all atoms were relaxed in the fixed cell.", "Only the neutral defect was calculated, though in a crystal with a gap a charged one may cost less.", "An element's sites are numbered in the order in which the structure lists them.", "The values leave out spin–orbit coupling.", "The remaining notes are on the crystal's structure and ground state.", "The ground state's two gaps alone don't show whether spin–orbit coupling has inverted the bands.", "Without spin–orbit coupling, the gap in r²SCAN+rVV10 of a compound of Pb, Bi or Po can be far wider than the real one, as it is in PbTe and Bi₂Te₃.", "With spin–orbit coupling a gap in r²SCAN+rVV10 is usually too narrow, unless the bands are inverted, so it needn't be nearer the real one than the gap without."], "caution": "The crystal's structure or ground state is in some doubt; see the notes after the results.", "values": {"energy_to_exchange_two_nearby_atoms_eV": 1.37}, "structure": {"cell": {"a": 4.393, "c": 31.47}, "sites": [["Bi", "6c", 0, 0, 0.3982], ["Te", "3a", 0, 0, 0], ["Te", "6c", 0, 0, 0.2141]], "relaxed_in": "r²SCAN+rVV10", "starting_structure": "a measured one from the Crystallography Open Database"}, "ground_state": {"method": "r²SCAN+rVV10", "program": "dft", "energy_above_hull_meV_per_atom": 0, "magnetic_order": "none"}, "notes_on_the_results": {"notes": ["The cheapest pair is Bi–Te2 (3.06 Å), whose exchange takes 1.37 eV.", "The mean distance to the atoms that were nearest to each site goes from 3.16 to 3.17 Å with Te on Bi's site and from 3.06 to 3.09 Å with Bi on Te2's site.", "The crystal's gap in r²SCAN+rVV10 is 0.70 eV, and the swap leaves no level deep in it, and no free electrons or holes.", "A learned potential (PET-OMat) gave DFT its first guesses, and found no other low minimum by pushing the atoms around this pair, leaving aside any in which it goes back. Also relaxed: Bi–Te1 (3.26 Å), 0.67 eV higher.", "The remaining notes are on the crystal's structure and ground state.", "Learned potentials relaxed some other structures of this formula and put them higher, and DFT didn't calculate them, so one may still be lower."]}, "run_times": {"this_property": ["The learned potential PET-OMat, relaxations of a supercell with an antisite pair (60 atoms, 2 defect positions): 30 s on 16 vCPUs (Intel Xeon).", "r²SCAN+rVV10 relaxation in a fixed cell, 3 runs (60 atoms, 6 k-points): from 7.1 min to 11 min (both of those: 5 steps) on 16 vCPUs, summing to 26 min.", "r²SCAN+rVV10 single point, 5 runs (60 atoms): from 4.2 min (6 k-points, spin-polarised) to 10 min (3×3×3 k-mesh) on 16 vCPUs, summing to 30 min.", "r²SCAN+rVV10 single point, 2 runs (5 atoms): 6 s (72 k-points) and 12 s (324 k-points) on 4 vCPUs (AMD EPYC).", "Together these used 15 vCPU-hours.", "Its runs, timed or not, include those on the perfect crystal."]}}